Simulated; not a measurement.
{"material": "amorphous Sn₀.₉La₀.₁O₁.₉₅ on SiGe", "family": "amorphous insulators on silicon, germanium and other cubic channels", "design": {"channel": "SiGe", "host": "Sn", "guest": "La", "share": 0.1, "nitrogen": 0}, "what": "one cell of amorphous Sn₀.₉La₀.₁O₁.₉₅", "formula": "La4Sn33O72", "method": "Quenched from the melt with the learned potential PET-MAD, which also gave the vibrations, and relaxed with its cell in r²SCAN (our DFT code). The gap with vibrations is from one snapshot, so its difference from the gap at rest is noisy. A gap is at Γ. It passes over one filled level for every 20 anions, and up to as many empty ones that are spread over fewer than ten atoms. The optical permittivity is from r²SCAN in VASP.", "check_against_measurements": {"summary": "This method failed its check, against internal photoemission from one group on 12 channels and photoemission from seven groups on silicon. Between channels, a change in the insulator's conduction edge over the channel's valence edge was 0.68 eV off (root mean square), where 0.5 was allowed and predicting no change gives 0.70. A change of insulator was 0.69 eV off for electrons, against 0.64, and 0.87 for holes, against 0.92. Without silica, both were about twice as far off as predicting no change. Against internal photoemission, the conduction edges of insulators other than silica lay 0.5 eV too low on silicon, on average, and 0.5 eV too high on germanium. Barriers for holes were 0.7 eV too high on average, and Al₂O₃'s and HfO₂'s on silicon 0.9 to 2.3 eV too high. Nine of the alloy channels weren't compared, SiGe among them. The channel's gap, which the barrier for electrons subtracts, is unchecked, as are the density, the permittivity and the bonds.", "properties": {}}, "caveats": ["By our own rule, a cell is partly crystallised if its cations' strongest Bragg peak is over half a perfect crystal's. Glassy ones have 0.15 to 0.4 of it, and some lie between.", "The hybrid's gaps of these glasses can miss those of real films by about 2 eV either way. Silica's is 9.9 eV against a measured 8.9 (Afanas'ev and Stesmans, 2000)."], "quench_ps": 14.4, "partly_crystallised": false, "density_g_cm3": 6.333, "optical_permittivity_zz": 4.018, "gap_ev": {"r2scan": 1.752, "hse06": 2.78, "dielectric_dependent_pbe0": 3.504, "dielectric_dependent_pbe0_with_vibrations": 3.325}, "cations": {"La": {"anions_around": 7.5, "median_bond_angstrom": 2.517}, "Sn": {"anions_around": 5.818, "median_bond_angstrom": 2.062}}, "largest_force_left_ev_angstrom": 0.031, "structure_from_learned_potential": {"lattice_angstrom": [[11.378, 0.0, 0.0], [0.0, 11.378, 0.0], [0.0, 0.0, 11.378]], "sites_fractional": [["Sn", 0.7633, 0.2461, 0.9546], ["O", 0.4314, 0.5311, 0.6557], ["O", 0.7077, 0.6846, 0.5082], ["Sn", 0.5463, 0.6051, 0.4968], ["O", 0.6898, 0.5895, 0.7772], ["O", 0.4764, 0.089, 0.1403], ["O", 0.9276, 0.934, 0.1661], ["O", 0.942, 0.5282, 0.1617], ["O", 0.4541, 0.061, 0.7551], ["O", 0.3138, 0.7688, 0.2492], ["O", 0.3411, 0.1157, 0.9459], ["O", 0.789, 0.6894, 0.2108], ["O", 0.9722, 0.7564, 0.3845], ["O", 0.921, 0.5646, 0.5078], ["O", 0.4153, 0.7341, 0.5361], ["La", 0.0411, 0.381, 0.8284], ["Sn", 0.4212, 0.6495, 0.1845], ["O", 0.5119, 0.2844, 0.7299], ["Sn", 0.1701, 0.6652, 0.9715], ["Sn", 0.8794, 0.3788, 0.5077], ["O", 0.6685, 0.3772, 0.8907], ["Sn", 0.8586, 0.6245, 0.0469], ["Sn", 0.1531, 0.2306, 0.3302], ["O", 0.2424, 0.5824, 0.821], ["Sn", 0.1215, 0.5108, 0.188], ["O", 0.3417, 0.6368, 0.0212], ["O", 0.7904, 0.185, 0.7877], ["O", 0.6721, 0.1061, 0.3137], ["Sn", 0.2941, 0.0939, 0.1196], ["Sn", 0.299, 0.6742, 0.6769], ["O", 0.6894, 0.9462, 0.9017], ["O", 0.5512, 0.7449, 0.1104], ["O", 0.3556, 0.8313, 0.7426], ["Sn", 0.5658, 0.0092, 0.0153], ["Sn", 0.8245, 0.0204, 0.2847], ["O", 0.5265, 0.4986, 0.1985], ["Sn", 0.0062, 0.7832, 0.788], ["O", 0.2295, 0.9414, 0.0574], ["O", 0.0714, 0.5504, 0.351], ["O", 0.8155, 0.768, 0.965], ["Sn", 0.5799, 0.4498, 0.7492], ["La", 0.6045, 0.7369, 0.8945], ["O", 0.1125, 0.1114, 0.1857], ["O", 0.6905, 0.3116, 0.1239], ["La", 0.7825, 0.8919, 0.5638], ["Sn", 0.0173, 0.1162, 0.5403], ["Sn", 0.3342, 0.1955, 0.7769], ["Sn", 0.9904, 0.2155, 0.1002], ["O", 0.1636, 0.8114, 0.8749], ["Sn", 0.718, 0.2808, 0.3033], ["O", 0.8999, 0.0291, 0.4443], ["O", 0.9657, 0.9322, 0.8858], ["Sn", 0.4873, 0.9214, 0.6467], ["Sn", 0.4948, 0.0792, 0.3197], ["Sn", 0.8331, 0.936, 0.0105], ["O", 0.9985, 0.635, 0.9025], ["Sn", 0.6473, 0.7958, 0.2487], ["O", 0.195, 0.8162, 0.4379], ["O", 0.857, 0.1121, 0.0232], ["O", 0.6939, 0.9451, 0.1347], ["O", 0.8703, 0.7451, 0.6899], ["O", 0.158, 0.4811, 0.0111], ["O", 0.1479, 0.0887, 0.4315], ["O", 0.1166, 0.7279, 0.6558], ["O", 0.8753, 0.1916, 0.243], ["O", 0.0199, 0.2824, 0.4622], ["O", 0.4149, 0.9862, 0.5025], ["O", 0.6057, 0.8079, 0.6933], ["O", 0.2962, 0.2433, 0.2111], ["O", 0.4484, 0.4714, 0.4294], ["O", 0.0751, 0.3379, 0.2076], ["Sn", 0.2969, 0.9392, 0.8886], ["O", 0.4565, 0.8927, 0.9458], ["O", 0.6514, 0.4755, 0.5837], ["Sn", 0.3274, 0.414, 0.5463], ["O", 0.5337, 0.6815, 0.3358], ["O", 0.4244, 0.3633, 0.0524], ["O", 0.6388, 0.0329, 0.6191], ["O", 0.761, 0.2576, 0.4755], ["O", 0.2213, 0.5594, 0.5579], ["O", 0.8846, 0.4344, 0.6804], ["O", 0.0312, 0.2137, 0.694], ["O", 0.6995, 0.5704, 0.0179], ["O", 0.3221, 0.0172, 0.2913], ["O", 0.1068, 0.6917, 0.1322], ["O", 0.6024, 0.1604, 0.9343], ["O", 0.9824, 0.9842, 0.6618], ["Sn", 0.3652, 0.8519, 0.3951], ["Sn", 0.331, 0.4647, 0.9421], ["O", 0.2577, 0.3415, 0.8403], ["O", 0.2928, 0.2624, 0.6189], ["O", 0.2961, 0.5176, 0.2239], ["O", 0.4935, 0.5207, 0.891], ["Sn", 0.7931, 0.5916, 0.6386], ["O", 0.5212, 0.2611, 0.3276], ["Sn", 0.0343, 0.0775, 0.8073], ["Sn", 0.0965, 0.6738, 0.4827], ["Sn", 0.6238, 0.1434, 0.7519], ["La", 0.1202, 0.8786, 0.2421], ["O", 0.9107, 0.3422, 0.9906], ["O", 0.2647, 0.3515, 0.3942], ["O", 0.0722, 0.1884, 0.9386], ["O", 0.7538, 0.8768, 0.3606], ["Sn", 0.402, 0.379, 0.2654], ["O", 0.8045, 0.4442, 0.3505], ["O", 0.5229, 0.9048, 0.3209], ["Sn", 0.8901, 0.6035, 0.3278], ["Sn", 0.5896, 0.4371, 0.0419], ["O", 0.2097, 0.0491, 0.7728]]}, "structure_after_r2scan": {"lattice_angstrom": [[11.386, -0.228, -0.029], [-0.228, 11.454, 0.221], [-0.029, 0.221, 11.318]], "sites_fractional": [["Sn", 0.7611, 0.2491, 0.9563], ["O", 0.4331, 0.5321, 0.653], ["O", 0.7011, 0.6875, 0.5176], ["Sn", 0.5441, 0.6013, 0.5009], ["O", 0.6916, 0.5928, 0.7753], ["O", 0.4782, 0.0846, 0.1421], ["O", 0.9277, 0.9381, 0.1709], ["O", 0.9414, 0.5286, 0.1561], ["O", 0.4462, 0.0646, 0.7548], ["O", 0.3163, 0.7585, 0.247], ["O", 0.3455, 0.1236, 0.9471], ["O", 0.7888, 0.6862, 0.2088], ["O", 0.9835, 0.7493, 0.3636], ["O", 0.9184, 0.569, 0.5034], ["O", 0.4143, 0.7306, 0.5307], ["La", 0.043, 0.3836, 0.827], ["Sn", 0.4226, 0.6468, 0.1821], ["O", 0.5068, 0.287, 0.7354], ["Sn", 0.1686, 0.6668, 0.9617], ["Sn", 0.8797, 0.3752, 0.5103], ["O", 0.6638, 0.3782, 0.8948], ["Sn", 0.8595, 0.6273, 0.0399], ["Sn", 0.1519, 0.2284, 0.3293], ["O", 0.2425, 0.5882, 0.8162], ["Sn", 0.1222, 0.5111, 0.1862], ["O", 0.3426, 0.6394, 0.0162], ["O", 0.7819, 0.2019, 0.7861], ["O", 0.6732, 0.1001, 0.3205], ["Sn", 0.2962, 0.0961, 0.1203], ["Sn", 0.296, 0.6798, 0.6687], ["O", 0.6883, 0.9476, 0.9063], ["O", 0.5549, 0.7477, 0.1092], ["O", 0.3491, 0.839, 0.7323], ["Sn", 0.567, 0.0024, 0.0227], ["Sn", 0.8256, 0.0188, 0.2897], ["O", 0.5273, 0.497, 0.198], ["Sn", 0.0123, 0.8018, 0.7724], ["O", 0.228, 0.9479, 0.0521], ["O", 0.0713, 0.5421, 0.3504], ["O", 0.8076, 0.773, 0.9697], ["Sn", 0.5778, 0.4531, 0.7525], ["La", 0.6035, 0.7365, 0.8935], ["O", 0.1127, 0.1118, 0.1857], ["O", 0.6919, 0.3097, 0.1263], ["La", 0.7672, 0.8897, 0.5717], ["Sn", 0.0173, 0.1137, 0.5465], ["Sn", 0.3366, 0.2064, 0.7824], ["Sn", 0.9913, 0.2145, 0.0998], ["O", 0.1662, 0.8184, 0.868], ["Sn", 0.7191, 0.2748, 0.3062], ["O", 0.8933, 0.0292, 0.4566], ["O", 0.9698, 0.9324, 0.8978], ["Sn", 0.4831, 0.9327, 0.6467], ["Sn", 0.495, 0.0726, 0.323], ["Sn", 0.8332, 0.9377, 0.0151], ["O", 0.9945, 0.6477, 0.898], ["Sn", 0.6515, 0.7911, 0.2515], ["O", 0.1986, 0.8112, 0.435], ["O", 0.8576, 0.1145, 0.0189], ["O", 0.697, 0.9465, 0.141], ["O", 0.8722, 0.7466, 0.6856], ["O", 0.1549, 0.4837, 0.0071], ["O", 0.1467, 0.09, 0.4388], ["O", 0.1154, 0.7247, 0.6488], ["O", 0.8763, 0.1891, 0.2438], ["O", 0.0168, 0.2805, 0.4648], ["O", 0.4235, 0.9876, 0.4902], ["O", 0.5961, 0.8155, 0.6937], ["O", 0.3018, 0.2358, 0.2206], ["O", 0.4498, 0.4649, 0.4319], ["O", 0.0785, 0.3366, 0.2039], ["Sn", 0.3009, 0.9467, 0.8856], ["O", 0.4539, 0.8931, 0.9453], ["O", 0.6537, 0.4717, 0.5874], ["Sn", 0.3209, 0.4161, 0.5458], ["O", 0.5367, 0.6734, 0.3354], ["O", 0.4203, 0.363, 0.0536], ["O", 0.6353, 0.0418, 0.6247], ["O", 0.7577, 0.2541, 0.4813], ["O", 0.2175, 0.5564, 0.5578], ["O", 0.8901, 0.4351, 0.6796], ["O", 0.0207, 0.2055, 0.6973], ["O", 0.6992, 0.5691, 0.0173], ["O", 0.3187, 0.0056, 0.2881], ["O", 0.1129, 0.6893, 0.125], ["O", 0.602, 0.1561, 0.9382], ["O", 0.9963, 0.9705, 0.6747], ["Sn", 0.3673, 0.8454, 0.3887], ["Sn", 0.3298, 0.4706, 0.9448], ["O", 0.2605, 0.35, 0.8393], ["O", 0.2846, 0.2647, 0.6231], ["O", 0.2978, 0.5106, 0.2192], ["O", 0.4934, 0.5234, 0.8903], ["Sn", 0.7966, 0.5899, 0.6378], ["O", 0.5244, 0.2561, 0.3266], ["Sn", 0.0407, 0.0776, 0.8193], ["Sn", 0.0946, 0.6684, 0.4773], ["Sn", 0.6185, 0.1487, 0.7553], ["La", 0.1223, 0.8732, 0.2336], ["O", 0.9137, 0.3418, 0.9885], ["O", 0.2616, 0.3505, 0.3946], ["O", 0.0777, 0.1949, 0.9412], ["O", 0.7585, 0.8701, 0.3655], ["Sn", 0.4041, 0.3759, 0.2702], ["O", 0.8082, 0.438, 0.3493], ["O", 0.5253, 0.8988, 0.3159], ["Sn", 0.8935, 0.5979, 0.3187], ["Sn", 0.5887, 0.4335, 0.0453], ["O", 0.2105, 0.0581, 0.7763]]}, "run_times": ["r²SCAN and HSE06 on the channel's crystal in our DFT code (8 atoms): 40 s on 16 vCPUs (AMD EPYC).", "melt, quench and vibrations of the glass with PET-MAD, 6 runs (109 atoms): 833 to 1,962 s each on 4 vCPUs (AMD EPYC, Intel Xeon).", "r²SCAN relaxation of the glass in our DFT code, 6 runs (109 atoms): 320 to 971 s each on 16 vCPUs (Intel Xeon).", "levels of the glass in our DFT code, once with HSE06 and twice with dielectric-dependent PBE0, 6 runs (109 atoms): 353 to 1,019 s each on 16 vCPUs (AMD EPYC, Intel Xeon).", "melt and quench of the insulator on the channel with PET-MAD, 10 runs (228 atoms): 591 to 2,009 s each on 16 vCPUs (AMD EPYC, Intel Xeon).", "r²SCAN relaxation of the stack in our DFT code, 10 runs (228 atoms): 285 to 948 s each on 16 vCPUs (AMD EPYC, Intel Xeon)."]}